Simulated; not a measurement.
{"formula": "ZrCuZn5", "space_group": "P4/mmm", "property": "optical response and colour of a metal", "method": {"name": "r²SCAN", "program": "dft", "known_error": "In our tests on 21 metals, its reflectance near 633 nm missed the measured one by 4 percentage points in the median, but by 19 to 28 in copper, TiN and AuAl₂, and in an earlier test by 38 in VN."}, "notes": ["The spectrum is that of independent particles, without local fields or spin–orbit coupling. The free electrons' damping isn't calculated, but taken as 0.1 eV. The transitions between bands are smeared by 0.1 eV, and their lifetimes, which would smooth peaks and dips, are left out.", "A reflectance is a flat surface's at normal incidence, and the colour is that of its mirror reflection in daylight. They and ε are means over polarisations. The film is free-standing and has that mean ε, and the sunlight is AM1.5G. The sphere is far smaller than the wavelength, and a value for a range is a mean over photon energy. The dip is the lowest clear local minimum from 390 to 750 nm, and its place is only rough.", "The lowest plasmon is taken as the first energy at which ε₁ rises through zero with an ε₂ under 2, or under 5 if that zero is sharp. The strongest peak of energy loss can lie far higher. Over 8 eV ε₁ often grazes zero, so the plasmon can be many eV wide, and another zero could have counted. Its energy hasn't been tested against measurement."], "structure": {"cell": {"a": 4.132, "c": 6.466}, "sites": [["Zr", "1a", 0, 0, 0], ["Cu", "1b", 0, 0, 0.5], ["Zn", "1c", 0.5, 0.5, 0], ["Zn", "4i", 0, 0.5, 0.2956]], "relaxed_in": "r²SCAN", "starting_structure": "a calculated one from the Alexandria database"}, "values": {"unscreened_plasma_energy_of_free_electrons_eV": 5.15, "least_unscreened_plasma_energy_over_polarisations_eV": 5.03, "polarisation_of_plasmon_and_onset": "none, as they are those of the mean ε", "lowest_plasmon_eV": 13.99, "interband_onset_eV": null, "reflectance_percent": {"450 nm": 44, "550 nm": 47, "633 nm": 41, "650 nm": 41}, "permittivity_at_633_nm": {"ε1": 2.3, "ε2": 10}, "dip_in_reflectance": {"wavelength_nm": 640, "reflectance_percent": 41}, "interband_ε2": {"0.5 eV": 75, "0.75 eV": 45, "1 eV": 27, "1.25 eV": 16, "1.5 eV": 11, "2 eV": 10, "3 eV": 16, "5 eV": 9.0}, "colour_CIELAB": {"L*": 73, "a*": -4, "b*": 0, "C*": 4}, "sunlight_absorbed_by_an_opaque_piece_percent": 41, "daylight_through_a_10_nm_film_percent": 31, "width_of_hyperbolic_range_eV": 0.0, "absorption_of_a_small_sphere_in_water_um2_per_um3": {"400 to 700 nm": 16, "700 to 1350 nm": 8.3}, "mean_interband_ε2_from_800_to_2500_nm": 31}, "ground_state": {"method": "r²SCAN", "program": "dft", "energy_above_hull_meV_per_atom": 40, "magnetic_order": "none"}, "notes_on_the_results": {"notes": ["The free electrons' plasma energy is 5.15 eV (5.2 across c and 5.0 along c). The mean ε₁ first rises through zero at 1.85 eV, but with an ε₂ of 9.7 that is too damped to count as a plasmon. The lowest zero that is sharp, or has little loss, is the plasmon at 13.99 eV.", "Up to 8 eV, the mean ε₂ of the transitions between bands has a local peak of 16 at 3.0 eV. It is already over 1 at 0.3 eV, the lowest energy that is looked at, so no onset is given. A clear window, in which it stays under 1 just above the plasmon, is looked for only where the plasmon lies under 5 eV.", "At 633 nm, by axis, ε is 5.2 + 9.4i across c and −3.6 + 12i along c. Depending on the polarisation, it reflects 35% across c and 52% along c, a contrast of 17 points.", "Between 0.5 and 5 eV, a small sphere of it in water absorbs with its most prominent peak at 1.70 eV, where its cross-section for each volume is 18 μm² per μm³ and ε is −1.7 + 8.2i for the polarisation that absorbs most. By 5 eV that cross-section has risen further, to 59. The sphere's plasmon needs ε₁ near −3.5 and a small ε₂.", "From 3.02 eV to 3.58 eV, ε₁ is negative for one polarisation and positive for another, and that is the widest of several such stretches. But to count as hyperbolic it has to be larger in size than ε₂ in both, and no such range is 0.05 eV wide. Within that stretch it comes nearest at 3.44 eV, where ε is −2.9 + 13i across c and 7.1 + 18i along c."]}, "run_times": {"this_property": ["r²SCAN single point with independent-particle optics (7 atoms, 576 k-points, 87 bands, k·p interpolation between the k-points): 68 s on 4 vCPUs (AMD EPYC)."]}}